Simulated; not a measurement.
{"material": "amorphous Nb₀.₉Hf₀.₁O₂.₄₅ on 4H-SiC", "family": "amorphous insulators on GaN and silicon carbide", "design": {"channel": "4H-SiC", "host": "Nb", "guest": "Hf", "share": 0.1, "nitrogen": 0}, "what": "one periodic stack of amorphous Nb₀.₉Hf₀.₁O₂.₄₅ and 4H-SiC(0001), with two interfaces", "formula": "Hf3Nb24C120H24O78Si120", "method": "Quenched from the melt with the learned potential PET-MAD, and partly relaxed in r²SCAN with the channel's inner planes held. The barriers use this stack's line-up, HSE06 edges for the channel, and dielectric-dependent PBE0 edges for the vibrating glass. The channel is two mirrored halves, whose backs are capped with hydrogen and face each other across a gap.", "check_against_measurements": {"summary": "Barriers for holes were compared with 18 photoemission values from three groups, mostly of simple oxides on GaN. A change of insulator within one group's values was 0.63 eV off, against 1.03 eV for predicting no change, but among the metal oxides alone it was hardly better than predicting no change. Barriers for electrons failed the same check (1.6 eV off, no better than no change), and oxynitrides, the interface's own dipole and the other properties are unchecked.", "properties": {"barrier for holes": {"bar": "missed, with an error in a change of 0.63 eV, where 0.5 was allowed and predicting no change gives 1.03", "least_change_taken_as_resolved": "0.65 eV"}}, "failed": {"barrier for electrons": "an error in a change of 1.63 eV, against a bar of 0.50 and 1.60 for predicting no change"}}, "known_limit": "Against 12 measured cases on GaN and SiC, ten of this method's conduction edges were within about 0.8 eV, as often high as low. MgO's was about 3 eV too low, and that of an oxide of Al and Ti 1.5 eV too high. So a change in the barrier for electrons between insulators was no better than predicting none.", "caveats": ["By our own rule, a cell is partly crystallised if its cations' strongest Bragg peak is over half a perfect crystal's. Glassy ones have 0.15 to 0.4 of it, and some lie between.", "The hybrid's gaps of these glasses can miss those of real films by about 2 eV either way. Silica's is 9.9 eV against a measured 8.9 (Afanas'ev and Stesmans, 2000), and MgO's barriers on GaN are 2.3 eV for holes and 0.1 for electrons, against a measured 1.2 and 2.8 (Supardan and colleagues, 2019)."], "quench_ps": 13.8, "partly_crystallised": false, "strongest_bragg_peak_of_the_cations": 0.244, "barriers_ev": {"electrons": -0.391, "holes": 2.605}, "r2scan_gap_at_one_k_point_ev": 2.036, "largest_force_left_ev_angstrom": 0.027, "structure_from_learned_potential": {"lattice_angstrom": [[9.228, 5.328, 0.0], [-9.228, 5.328, 0.0], [0.0, 0.0, 47.2]], "sites_fractional": [["Si", 0.9989, 0.5052, 0.5814], ["Si", 0.1651, 0.8374, 0.5818], ["Si", 0.0033, 0.0038, 0.5798], ["Si", 0.1629, 0.3352, 0.5807], ["Si", 0.3311, 0.6691, 0.5794], ["Si", 0.3334, 0.1685, 0.5811], ["Si", 0.4966, 0.5026, 0.5816], ["Si", 0.668, 0.8367, 0.5792], ["Si", 0.5031, 0.0021, 0.5816], ["Si", 0.6618, 0.3305, 0.5822], ["Si", 0.8349, 0.6729, 0.5799], ["Si", 0.8346, 0.1691, 0.5818], ["C", 0.1651, 0.6706, 0.5677], ["C", 0.3348, 0.0015, 0.5684], ["C", 0.1689, 0.171, 0.5672], ["C", 0.3313, 0.5016, 0.5673], ["C", 0.4994, 0.8353, 0.5671], ["C", 0.499, 0.3364, 0.5684], ["C", 0.6648, 0.6672, 0.5676], ["C", 0.8359, 0.004, 0.5672], ["C", 0.6679, 0.168, 0.5679], ["C", 0.8298, 0.5002, 0.5685], ["C", 0.0018, 0.8373, 0.5664], ["C", 0.9976, 0.3371, 0.5678], ["Si", 0.1661, 0.6674, 0.5275], ["Si", 0.3335, 0.0, 0.5278], ["Si", 0.1673, 0.1675, 0.5273], ["Si", 0.3329, 0.4999, 0.5273], ["Si", 0.4997, 0.834, 0.5272], ["Si", 0.4998, 0.3339, 0.5278], ["Si", 0.6661, 0.6663, 0.5274], ["Si", 0.834, 0.001, 0.5273], ["Si", 0.667, 0.167, 0.5277], ["Si", 0.8324, 0.4993, 0.5278], ["Si", 0.0007, 0.8341, 0.527], ["Si", 0.9991, 0.334, 0.5276], ["C", 0.1667, 0.5, 0.514], ["C", 0.3333, 0.8333, 0.514], ["C", 0.1667, 1.0, 0.514], ["C", 0.3333, 0.3333, 0.514], ["C", 0.5, 0.6667, 0.514], ["C", 0.5, 0.1667, 0.514], ["C", 0.6667, 0.5, 0.514], ["C", 0.8333, 0.8333, 0.514], ["C", 0.6667, 1.0, 0.514], ["C", 0.8333, 0.3333, 0.514], ["C", 0.0, 0.6667, 0.514], ["C", 0.0, 0.1667, 0.514], ["Si", 0.1667, 0.5, 0.4739], ["Si", 0.3333, 0.8333, 0.4739], ["Si", 0.1667, 1.0, 0.4739], ["Si", 0.3333, 0.3333, 0.4739], ["Si", 0.5, 0.6667, 0.4739], ["Si", 0.5, 0.1667, 0.4739], ["Si", 0.6667, 0.5, 0.4739], ["Si", 0.8333, 0.8333, 0.4739], ["Si", 0.6667, 1.0, 0.4739], ["Si", 0.8333, 0.3333, 0.4739], ["Si", 0.0, 0.6667, 0.4739], ["Si", 0.0, 0.1667, 0.4739], ["C", 0.1667, 0.6667, 0.4605], ["C", 0.3333, 0.0, 0.4605], ["C", 0.1667, 0.1667, 0.4605], ["C", 0.3333, 0.5, 0.4605], ["C", 0.5, 0.8333, 0.4605], ["C", 0.5, 0.3333, 0.4605], ["C", 0.6667, 0.6667, 0.4605], ["C", 0.8333, 0.0, 0.4605], ["C", 0.6667, 0.1667, 0.4605], ["C", 0.8333, 0.5, 0.4605], ["C", 0.0, 0.8333, 0.4605], ["C", 0.0, 0.3333, 0.4605], ["Si", 0.1667, 0.6667, 0.4205], ["Si", 0.3333, 0.0, 0.4205], ["Si", 0.1667, 0.1667, 0.4205], ["Si", 0.3333, 0.5, 0.4205], ["Si", 0.5, 0.8333, 0.4205], ["Si", 0.5, 0.3333, 0.4205], ["Si", 0.6667, 0.6667, 0.4205], ["Si", 0.8333, 0.0, 0.4205], ["Si", 0.6667, 0.1667, 0.4205], ["Si", 0.8333, 0.5, 0.4205], ["Si", 0.0, 0.8333, 0.4205], ["Si", 0.0, 0.3333, 0.4205], ["C", 1.0, 0.5, 0.4073], ["C", 0.1667, 0.8333, 0.4073], ["C", 0.0, 0.0, 0.4073], ["C", 0.1667, 0.3333, 0.4073], ["C", 0.3333, 0.6667, 0.4073], ["C", 0.3333, 0.1667, 0.4073], ["C", 0.5, 0.5, 0.4073], ["C", 0.6667, 0.8333, 0.4073], ["C", 0.5, 1.0, 0.4073], ["C", 0.6667, 0.3333, 0.4073], ["C", 0.8333, 0.6667, 0.4073], ["C", 0.8333, 0.1667, 0.4073], ["Si", 1.0, 0.5, 0.3672], ["Si", 0.1667, 0.8333, 0.3672], ["Si", 0.0, 0.0, 0.3672], ["Si", 0.1667, 0.3333, 0.3672], ["Si", 0.3333, 0.6667, 0.3672], ["Si", 0.3333, 0.1667, 0.3672], ["Si", 0.5, 0.5, 0.3672], ["Si", 0.6667, 0.8333, 0.3672], ["Si", 0.5, 1.0, 0.3672], ["Si", 0.6667, 0.3333, 0.3672], ["Si", 0.8333, 0.6667, 0.3672], ["Si", 0.8333, 0.1667, 0.3672], ["C", 0.1667, 0.6667, 0.3539], ["C", 0.3333, 0.0, 0.3539], ["C", 0.1667, 0.1667, 0.3539], ["C", 0.3333, 0.5, 0.3539], ["C", 0.5, 0.8333, 0.3539], ["C", 0.5, 0.3333, 0.3539], ["C", 0.6667, 0.6667, 0.3539], ["C", 0.8333, 0.0, 0.3539], ["C", 0.6667, 0.1667, 0.3539], ["C", 0.8333, 0.5, 0.3539], ["C", 0.0, 0.8333, 0.3539], ["C", 0.0, 0.3333, 0.3539], ["H", 0.1667, 0.6667, 0.3312], ["H", 0.3333, 0.0, 0.3312], ["H", 0.1667, 0.1667, 0.3312], ["H", 0.3333, 0.5, 0.3312], ["H", 0.5, 0.8333, 0.3312], ["H", 0.5, 0.3333, 0.3312], ["H", 0.6667, 0.6667, 0.3312], ["H", 0.8333, 0.0, 0.3312], ["H", 0.6667, 0.1667, 0.3312], ["H", 0.8333, 0.5, 0.3312], ["H", 0.0, 0.8333, 0.3312], ["H", 0.0, 0.3333, 0.3312], ["Si", 0.9942, 0.4973, 0.9978], ["Si", 0.1622, 0.8326, 0.001], ["Si", 0.0037, 0.0057, 0.9997], ["Si", 0.1669, 0.3378, 0.0025], ["Si", 0.3332, 0.6738, 0.9984], ["Si", 0.333, 0.1719, 0.0001], ["Si", 0.5045, 0.5036, 0.999], ["Si", 0.6656, 0.8346, 0.9999], ["Si", 0.4971, 0.0018, 0.9998], ["Si", 0.6588, 0.3321, 0.0011], ["Si", 0.8352, 0.6746, 0.9985], ["Si", 0.8315, 0.1708, 0.998], ["C", 0.1626, 0.6644, 0.0126], ["C", 0.3308, 0.0024, 0.0131], ["C", 0.1671, 0.1697, 0.0143], ["C", 0.3374, 0.5072, 0.0122], ["C", 0.5003, 0.8366, 0.0131], ["C", 0.4966, 0.3365, 0.0144], ["C", 0.668, 0.6697, 0.0132], ["C", 0.8335, 0.0037, 0.0117], ["C", 0.6652, 0.1676, 0.0132], ["C", 0.8307, 0.503, 0.0117], ["C", 0.9985, 0.837, 0.0137], ["C", 0.9967, 0.3349, 0.0133], ["Si", 0.1657, 0.6654, 0.0528], ["Si", 0.333, 0.0006, 0.0531], ["Si", 0.1668, 0.1666, 0.0537], ["Si", 0.3348, 0.502, 0.0528], ["Si", 0.5, 0.8337, 0.053], ["Si", 0.4991, 0.334, 0.0537], ["Si", 0.667, 0.6669, 0.0531], ["Si", 0.8334, 0.0009, 0.0526], ["Si", 0.6666, 0.1665, 0.0531], ["Si", 0.8333, 0.5011, 0.0525], ["Si", 0.9994, 0.8338, 0.0533], ["Si", 0.9987, 0.3336, 0.0531], ["C", 0.1667, 0.5, 0.0666], ["C", 0.3333, 0.8333, 0.0666], ["C", 0.1667, 1.0, 0.0666], ["C", 0.3333, 0.3333, 0.0666], ["C", 0.5, 0.6667, 0.0666], ["C", 0.5, 0.1667, 0.0666], ["C", 0.6667, 0.5, 0.0666], ["C", 0.8333, 0.8333, 0.0666], ["C", 0.6667, 1.0, 0.0666], ["C", 0.8333, 0.3333, 0.0666], ["C", 0.0, 0.6667, 0.0666], ["C", 0.0, 0.1667, 0.0666], ["Si", 0.1667, 0.5, 0.1067], ["Si", 0.3333, 0.8333, 0.1067], ["Si", 0.1667, 1.0, 0.1067], ["Si", 0.3333, 0.3333, 0.1067], ["Si", 0.5, 0.6667, 0.1067], ["Si", 0.5, 0.1667, 0.1067], ["Si", 0.6667, 0.5, 0.1067], ["Si", 0.8333, 0.8333, 0.1067], ["Si", 0.6667, 1.0, 0.1067], ["Si", 0.8333, 0.3333, 0.1067], ["Si", 0.0, 0.6667, 0.1067], ["Si", 0.0, 0.1667, 0.1067], ["C", 0.1667, 0.6667, 0.12], ["C", 0.3333, 0.0, 0.12], ["C", 0.1667, 0.1667, 0.12], ["C", 0.3333, 0.5, 0.12], ["C", 0.5, 0.8333, 0.12], ["C", 0.5, 0.3333, 0.12], ["C", 0.6667, 0.6667, 0.12], ["C", 0.8333, 0.0, 0.12], ["C", 0.6667, 0.1667, 0.12], ["C", 0.8333, 0.5, 0.12], ["C", 0.0, 0.8333, 0.12], ["C", 0.0, 0.3333, 0.12], ["Si", 0.1667, 0.6667, 0.16], ["Si", 0.3333, 0.0, 0.16], ["Si", 0.1667, 0.1667, 0.16], ["Si", 0.3333, 0.5, 0.16], ["Si", 0.5, 0.8333, 0.16], ["Si", 0.5, 0.3333, 0.16], ["Si", 0.6667, 0.6667, 0.16], ["Si", 0.8333, 0.0, 0.16], ["Si", 0.6667, 0.1667, 0.16], ["Si", 0.8333, 0.5, 0.16], ["Si", 0.0, 0.8333, 0.16], ["Si", 0.0, 0.3333, 0.16], ["C", 1.0, 0.5, 0.1733], ["C", 0.1667, 0.8333, 0.1733], ["C", 0.0, 0.0, 0.1733], ["C", 0.1667, 0.3333, 0.1733], ["C", 0.3333, 0.6667, 0.1733], ["C", 0.3333, 0.1667, 0.1733], ["C", 0.5, 0.5, 0.1733], ["C", 0.6667, 0.8333, 0.1733], ["C", 0.5, 1.0, 0.1733], ["C", 0.6667, 0.3333, 0.1733], ["C", 0.8333, 0.6667, 0.1733], ["C", 0.8333, 0.1667, 0.1733], ["Si", 1.0, 0.5, 0.2134], ["Si", 0.1667, 0.8333, 0.2134], ["Si", 0.0, 0.0, 0.2134], ["Si", 0.1667, 0.3333, 0.2134], ["Si", 0.3333, 0.6667, 0.2134], ["Si", 0.3333, 0.1667, 0.2134], ["Si", 0.5, 0.5, 0.2134], ["Si", 0.6667, 0.8333, 0.2134], ["Si", 0.5, 1.0, 0.2134], ["Si", 0.6667, 0.3333, 0.2134], ["Si", 0.8333, 0.6667, 0.2134], ["Si", 0.8333, 0.1667, 0.2134], ["C", 0.1667, 0.6667, 0.2267], ["C", 0.3333, 0.0, 0.2267], ["C", 0.1667, 0.1667, 0.2267], ["C", 0.3333, 0.5, 0.2267], ["C", 0.5, 0.8333, 0.2267], ["C", 0.5, 0.3333, 0.2267], ["C", 0.6667, 0.6667, 0.2267], ["C", 0.8333, 0.0, 0.2267], ["C", 0.6667, 0.1667, 0.2267], ["C", 0.8333, 0.5, 0.2267], ["C", 0.0, 0.8333, 0.2267], ["C", 0.0, 0.3333, 0.2267], ["H", 0.1667, 0.6667, 0.2494], ["H", 0.3333, 0.0, 0.2494], ["H", 0.1667, 0.1667, 0.2494], ["H", 0.3333, 0.5, 0.2494], ["H", 0.5, 0.8333, 0.2494], ["H", 0.5, 0.3333, 0.2494], ["H", 0.6667, 0.6667, 0.2494], ["H", 0.8333, 0.0, 0.2494], ["H", 0.6667, 0.1667, 0.2494], ["H", 0.8333, 0.5, 0.2494], ["H", 0.0, 0.8333, 0.2494], ["H", 0.0, 0.3333, 0.2494], ["O", 0.8084, 0.1737, 0.8951], ["Nb", 0.5225, 0.1647, 0.6469], ["O", 0.5603, 0.6209, 0.864], ["O", 0.1463, 0.8184, 0.9669], ["O", 0.1474, 0.3336, 0.6148], ["O", 0.6144, 0.1297, 0.8486], ["O", 0.7673, 0.1793, 0.7925], ["Nb", 0.3936, 0.5869, 0.6423], ["O", 0.9588, 0.9404, 0.7183], ["O", 0.3295, 0.3231, 0.9221], ["O", 0.8552, 0.6933, 0.6138], ["O", 0.53, 0.7595, 0.6619], ["O", 0.0396, 0.9321, 0.8681], ["O", 0.126, 0.0372, 0.9157], ["Nb", 0.1623, 0.0338, 0.6435], ["O", 0.2067, 0.9067, 0.7912], ["O", 0.915, 0.3414, 0.6708], ["Nb", 0.2522, 0.1264, 0.8796], ["Nb", 0.5999, 0.4779, 0.8714], ["O", 0.8404, 0.1644, 0.6169], ["O", 0.8442, 0.7013, 0.9635], ["O", 0.4199, 0.3192, 0.8675], ["Nb", 0.1557, 0.2028, 0.94], ["O", 0.0263, 0.0178, 0.6142], ["O", 0.787, 0.4252, 0.7916], ["Hf", 0.8976, 0.3526, 0.7628], ["O", 0.8288, 0.1842, 0.9634], ["O", 0.0503, 0.3258, 0.7888], ["O", 0.095, 0.126, 0.8176], ["O", 0.0266, 0.0187, 0.9651], ["O", 0.1504, 0.8387, 0.6168], ["O", 0.5317, 0.5091, 0.9641], ["O", 0.841, 0.037, 0.6621], ["O", 0.9962, 0.4442, 0.9005], ["O", 0.9376, 0.2595, 0.8445], ["Nb", 0.8236, 0.431, 0.6879], ["O", 0.6236, 0.3006, 0.676], ["O", 0.8181, 0.621, 0.8646], ["O", 0.4659, 0.8215, 0.861], ["O", 0.4297, 0.167, 0.9076], ["Hf", 0.6377, 0.2435, 0.8129], ["O", 0.4477, 0.1987, 0.7962], ["O", 0.1655, 0.3325, 0.9685], ["O", 0.2244, 0.4887, 0.8658], ["Nb", 0.0449, 0.328, 0.8788], ["Nb", 0.3725, 0.8516, 0.9355], ["O", 0.5256, 0.6845, 0.9143], ["Nb", 0.6624, 0.6872, 0.9374], ["Nb", 0.8505, 0.823, 0.8662], ["O", 0.9859, 0.6829, 0.9147], ["Nb", 0.062, 0.7256, 0.7737], ["O", 0.6142, 0.4912, 0.9129], ["O", 0.7937, 0.5364, 0.6552], ["O", 0.4787, 0.9918, 0.9656], ["O", 0.6709, 0.846, 0.6134], ["Nb", 0.9809, 0.7782, 0.7044], ["O", 0.3375, 0.6986, 0.9644], ["O", 0.2416, 0.4652, 0.6628], ["Nb", 0.65, 0.0267, 0.8768], ["O", 0.5372, 0.9555, 0.9105], ["O", 0.8213, 0.7769, 0.8258], ["O", 0.9699, 0.4719, 0.9631], ["O", 0.1428, 0.2123, 0.8738], ["O", 0.0201, 0.6562, 0.818], ["O", 0.131, 0.162, 0.6632], ["O", 0.623, 0.3104, 0.9677], ["O", 0.8218, 0.8009, 0.912], ["O", 0.3338, 0.157, 0.6161], ["O", 0.0242, 0.632, 0.6808], ["O", 0.5198, 0.0068, 0.6166], ["Nb", 0.5071, 0.3049, 0.9355], ["O", 0.8122, 0.6205, 0.7094], ["O", 0.3358, 0.1903, 0.9651], ["O", 0.0621, 0.5574, 0.7649], ["O", 0.2904, 0.6851, 0.9085], ["O", 0.2804, 0.0691, 0.843], ["Nb", 0.9476, 0.1693, 0.8096], ["O", 0.3275, 0.6658, 0.6146], ["Nb", 0.9999, 0.0809, 0.7473], ["O", 0.8175, 0.3791, 0.7264], ["O", 0.178, 0.1295, 0.7653], ["O", 0.4794, 0.5084, 0.6168], ["O", 0.249, 0.9017, 0.9207], ["O", 0.8843, 0.0135, 0.7787], ["O", 0.0014, 0.5285, 0.6163], ["Nb", 0.8327, 0.6045, 0.8187], ["O", 0.1033, 0.7998, 0.7353], ["O", 0.023, 0.8538, 0.6638], ["O", 0.964, 0.2263, 0.7374], ["O", 0.6616, 0.8173, 0.965], ["Nb", 0.9729, 0.6596, 0.6405], ["O", 0.3352, 0.0633, 0.6634], ["O", 0.7647, 0.9459, 0.8632], ["O", 0.7135, 0.324, 0.9217], ["Hf", 0.0085, 0.2474, 0.6479], ["O", 0.5939, 0.0564, 0.6659], ["Nb", 0.0357, 0.8325, 0.9345], ["O", 0.6585, 0.4182, 0.8354], ["Nb", 0.6648, 0.9522, 0.6457], ["O", 0.6359, 0.3023, 0.6165], ["O", 0.0357, 0.2525, 0.9196], ["Nb", 0.2476, 0.0889, 0.8027], ["O", 0.8802, 0.6954, 0.7783], ["Nb", 0.8763, 0.3295, 0.9325], ["Nb", 0.3927, 0.6565, 0.8809]]}, "structure_after_r2scan": {"lattice_angstrom": [[9.228, 5.328, 0.0], [-9.228, 5.328, 0.0], [0.0, 0.0, 47.2]], "sites_fractional": [["Si", 0.9994, 0.5023, 0.581], ["Si", 0.1655, 0.8349, 0.5813], ["Si", 0.0034, 0.0016, 0.58], ["Si", 0.1632, 0.3324, 0.5805], ["Si", 0.3317, 0.6665, 0.5798], ["Si", 0.333, 0.1659, 0.5808], ["Si", 0.4974, 0.5, 0.5813], ["Si", 0.6675, 0.8335, 0.5788], ["Si", 0.503, 1.0, 0.5815], ["Si", 0.6622, 0.3284, 0.582], ["Si", 0.8348, 0.6695, 0.5798], ["Si", 0.8339, 0.1654, 0.5816], ["C", 0.166, 0.6683, 0.5677], ["C", 0.3348, 0.9995, 0.5682], ["C", 0.1684, 0.1685, 0.5671], ["C", 0.3315, 0.4994, 0.5674], ["C", 0.4992, 0.8331, 0.5672], ["C", 0.4991, 0.3339, 0.5683], ["C", 0.6656, 0.6651, 0.5675], ["C", 0.8356, 0.001, 0.5673], ["C", 0.6678, 0.1661, 0.5679], ["C", 0.8301, 0.4979, 0.5683], ["C", 0.0011, 0.8349, 0.5666], ["C", 0.9976, 0.3344, 0.5679], ["Si", 0.1664, 0.6671, 0.5274], ["Si", 0.3335, 0.9995, 0.5277], ["Si", 0.1672, 0.1671, 0.5273], ["Si", 0.3329, 0.4996, 0.5274], ["Si", 0.4995, 0.8336, 0.5272], ["Si", 0.4998, 0.3335, 0.5277], ["Si", 0.6663, 0.6659, 0.5273], ["Si", 0.8341, 0.0005, 0.5273], ["Si", 0.6671, 0.1666, 0.5277], ["Si", 0.8323, 0.4989, 0.5277], ["Si", 0.0005, 0.8339, 0.5271], ["Si", 0.999, 0.3335, 0.5276], ["C", 0.1667, 0.5, 0.514], ["C", 0.3333, 0.8333, 0.514], ["C", 0.1667, 1.0, 0.514], ["C", 0.3333, 0.3333, 0.514], ["C", 0.5, 0.6667, 0.514], ["C", 0.5, 0.1667, 0.514], ["C", 0.6667, 0.5, 0.514], ["C", 0.8333, 0.8333, 0.514], ["C", 0.6667, 1.0, 0.514], ["C", 0.8333, 0.3333, 0.514], ["C", 0.0, 0.6667, 0.514], ["C", 0.0, 0.1667, 0.514], ["Si", 0.1667, 0.5, 0.4739], ["Si", 0.3333, 0.8333, 0.4739], ["Si", 0.1667, 1.0, 0.4739], ["Si", 0.3333, 0.3333, 0.4739], ["Si", 0.5, 0.6667, 0.4739], ["Si", 0.5, 0.1667, 0.4739], ["Si", 0.6667, 0.5, 0.4739], ["Si", 0.8333, 0.8333, 0.4739], ["Si", 0.6667, 1.0, 0.4739], ["Si", 0.8333, 0.3333, 0.4739], ["Si", 0.0, 0.6667, 0.4739], ["Si", 0.0, 0.1667, 0.4739], ["C", 0.1667, 0.6667, 0.4605], ["C", 0.3333, 0.0, 0.4605], ["C", 0.1667, 0.1667, 0.4605], ["C", 0.3333, 0.5, 0.4605], ["C", 0.5, 0.8333, 0.4605], ["C", 0.5, 0.3333, 0.4605], ["C", 0.6667, 0.6667, 0.4605], ["C", 0.8333, 0.0, 0.4605], ["C", 0.6667, 0.1667, 0.4605], ["C", 0.8333, 0.5, 0.4605], ["C", 0.0, 0.8333, 0.4605], ["C", 0.0, 0.3333, 0.4605], ["Si", 0.1667, 0.6667, 0.4205], ["Si", 0.3333, 0.0, 0.4205], ["Si", 0.1667, 0.1667, 0.4205], ["Si", 0.3333, 0.5, 0.4205], ["Si", 0.5, 0.8333, 0.4205], ["Si", 0.5, 0.3333, 0.4205], ["Si", 0.6667, 0.6667, 0.4205], ["Si", 0.8333, 0.0, 0.4205], ["Si", 0.6667, 0.1667, 0.4205], ["Si", 0.8333, 0.5, 0.4205], ["Si", 0.0, 0.8333, 0.4205], ["Si", 0.0, 0.3333, 0.4205], ["C", 1.0, 0.5, 0.4073], ["C", 0.1667, 0.8333, 0.4073], ["C", 0.0, 0.0, 0.4073], ["C", 0.1667, 0.3333, 0.4073], ["C", 0.3333, 0.6667, 0.4073], ["C", 0.3333, 0.1667, 0.4073], ["C", 0.5, 0.5, 0.4073], ["C", 0.6667, 0.8333, 0.4073], ["C", 0.5, 1.0, 0.4073], ["C", 0.6667, 0.3333, 0.4073], ["C", 0.8333, 0.6667, 0.4073], ["C", 0.8333, 0.1667, 0.4073], ["Si", 1.0, 0.5, 0.3672], ["Si", 0.1667, 0.8333, 0.3672], ["Si", 0.0, 0.0, 0.3672], ["Si", 0.1667, 0.3333, 0.3672], ["Si", 0.3333, 0.6667, 0.3672], ["Si", 0.3333, 0.1667, 0.3672], ["Si", 0.5, 0.5, 0.3672], ["Si", 0.6667, 0.8333, 0.3672], ["Si", 0.5, 1.0, 0.3672], ["Si", 0.6667, 0.3333, 0.3672], ["Si", 0.8333, 0.6667, 0.3672], ["Si", 0.8333, 0.1667, 0.3672], ["C", 0.1667, 0.6667, 0.3539], ["C", 0.3333, 0.0, 0.3539], ["C", 0.1667, 0.1667, 0.3539], ["C", 0.3333, 0.5, 0.3539], ["C", 0.5, 0.8333, 0.3539], ["C", 0.5, 0.3333, 0.3539], ["C", 0.6667, 0.6667, 0.3539], ["C", 0.8333, 0.0, 0.3539], ["C", 0.6667, 0.1667, 0.3539], ["C", 0.8333, 0.5, 0.3539], ["C", 0.0, 0.8333, 0.3539], ["C", 0.0, 0.3333, 0.3539], ["H", 0.1667, 0.6667, 0.3312], ["H", 0.3333, 0.0, 0.3312], ["H", 0.1667, 0.1667, 0.3312], ["H", 0.3333, 0.5, 0.3312], ["H", 0.5, 0.8333, 0.3312], ["H", 0.5, 0.3333, 0.3312], ["H", 0.6667, 0.6667, 0.3312], ["H", 0.8333, 0.0, 0.3312], ["H", 0.6667, 0.1667, 0.3312], ["H", 0.8333, 0.5, 0.3312], ["H", 0.0, 0.8333, 0.3312], ["H", 0.0, 0.3333, 0.3312], ["Si", 0.9961, 0.4932, 0.9981], ["Si", 0.1634, 0.8302, 0.0008], ["Si", 0.0041, 0.0021, 0.0003], ["Si", 0.168, 0.3338, 0.0019], ["Si", 0.3338, 0.6697, 0.9984], ["Si", 0.3342, 0.1681, 0.0011], ["Si", 0.5049, 0.5002, 0.9996], ["Si", 0.667, 0.8304, 0.9996], ["Si", 0.4971, 0.9972, 0.999], ["Si", 0.6611, 0.3291, 0.0016], ["Si", 0.8366, 0.6694, 0.9995], ["Si", 0.8332, 0.1667, 0.9981], ["C", 0.1638, 0.6621, 0.0123], ["C", 0.3321, 0.9989, 0.013], ["C", 0.1681, 0.1672, 0.0145], ["C", 0.3372, 0.5035, 0.012], ["C", 0.5014, 0.8332, 0.0126], ["C", 0.4986, 0.3337, 0.0145], ["C", 0.669, 0.6665, 0.0133], ["C", 0.8335, 0.9997, 0.0117], ["C", 0.6658, 0.1636, 0.0127], ["C", 0.8324, 0.4991, 0.012], ["C", 0.9998, 0.8339, 0.0138], ["C", 0.9988, 0.3314, 0.0131], ["Si", 0.1658, 0.665, 0.0528], ["Si", 0.3332, 0.9998, 0.0532], ["Si", 0.1669, 0.1664, 0.0538], ["Si", 0.3346, 0.5013, 0.0528], ["Si", 0.5003, 0.8333, 0.0528], ["Si", 0.4994, 0.3336, 0.0539], ["Si", 0.667, 0.6665, 0.0533], ["Si", 0.8331, 0.0001, 0.0527], ["Si", 0.6665, 0.1654, 0.053], ["Si", 0.8335, 0.5002, 0.0528], ["Si", 0.9996, 0.8333, 0.0535], ["Si", 0.9991, 0.3329, 0.0531], ["C", 0.1667, 0.5, 0.0666], ["C", 0.3333, 0.8333, 0.0666], ["C", 0.1667, 1.0, 0.0666], ["C", 0.3333, 0.3333, 0.0666], ["C", 0.5, 0.6667, 0.0666], ["C", 0.5, 0.1667, 0.0666], ["C", 0.6667, 0.5, 0.0666], ["C", 0.8333, 0.8333, 0.0666], ["C", 0.6667, 1.0, 0.0666], ["C", 0.8333, 0.3333, 0.0666], ["C", 0.0, 0.6667, 0.0666], ["C", 0.0, 0.1667, 0.0666], ["Si", 0.1667, 0.5, 0.1067], ["Si", 0.3333, 0.8333, 0.1067], ["Si", 0.1667, 1.0, 0.1067], ["Si", 0.3333, 0.3333, 0.1067], ["Si", 0.5, 0.6667, 0.1067], ["Si", 0.5, 0.1667, 0.1067], ["Si", 0.6667, 0.5, 0.1067], ["Si", 0.8333, 0.8333, 0.1067], ["Si", 0.6667, 1.0, 0.1067], ["Si", 0.8333, 0.3333, 0.1067], ["Si", 0.0, 0.6667, 0.1067], ["Si", 0.0, 0.1667, 0.1067], ["C", 0.1667, 0.6667, 0.12], ["C", 0.3333, 0.0, 0.12], ["C", 0.1667, 0.1667, 0.12], ["C", 0.3333, 0.5, 0.12], ["C", 0.5, 0.8333, 0.12], ["C", 0.5, 0.3333, 0.12], ["C", 0.6667, 0.6667, 0.12], ["C", 0.8333, 0.0, 0.12], ["C", 0.6667, 0.1667, 0.12], ["C", 0.8333, 0.5, 0.12], ["C", 0.0, 0.8333, 0.12], ["C", 0.0, 0.3333, 0.12], ["Si", 0.1667, 0.6667, 0.16], ["Si", 0.3333, 0.0, 0.16], ["Si", 0.1667, 0.1667, 0.16], ["Si", 0.3333, 0.5, 0.16], ["Si", 0.5, 0.8333, 0.16], ["Si", 0.5, 0.3333, 0.16], ["Si", 0.6667, 0.6667, 0.16], ["Si", 0.8333, 0.0, 0.16], ["Si", 0.6667, 0.1667, 0.16], ["Si", 0.8333, 0.5, 0.16], ["Si", 0.0, 0.8333, 0.16], ["Si", 0.0, 0.3333, 0.16], ["C", 1.0, 0.5, 0.1733], ["C", 0.1667, 0.8333, 0.1733], ["C", 0.0, 0.0, 0.1733], ["C", 0.1667, 0.3333, 0.1733], ["C", 0.3333, 0.6667, 0.1733], ["C", 0.3333, 0.1667, 0.1733], ["C", 0.5, 0.5, 0.1733], ["C", 0.6667, 0.8333, 0.1733], ["C", 0.5, 1.0, 0.1733], ["C", 0.6667, 0.3333, 0.1733], ["C", 0.8333, 0.6667, 0.1733], ["C", 0.8333, 0.1667, 0.1733], ["Si", 1.0, 0.5, 0.2134], ["Si", 0.1667, 0.8333, 0.2134], ["Si", 0.0, 0.0, 0.2134], ["Si", 0.1667, 0.3333, 0.2134], ["Si", 0.3333, 0.6667, 0.2134], ["Si", 0.3333, 0.1667, 0.2134], ["Si", 0.5, 0.5, 0.2134], ["Si", 0.6667, 0.8333, 0.2134], ["Si", 0.5, 1.0, 0.2134], ["Si", 0.6667, 0.3333, 0.2134], ["Si", 0.8333, 0.6667, 0.2134], ["Si", 0.8333, 0.1667, 0.2134], ["C", 0.1667, 0.6667, 0.2267], ["C", 0.3333, 0.0, 0.2267], ["C", 0.1667, 0.1667, 0.2267], ["C", 0.3333, 0.5, 0.2267], ["C", 0.5, 0.8333, 0.2267], ["C", 0.5, 0.3333, 0.2267], ["C", 0.6667, 0.6667, 0.2267], ["C", 0.8333, 0.0, 0.2267], ["C", 0.6667, 0.1667, 0.2267], ["C", 0.8333, 0.5, 0.2267], ["C", 0.0, 0.8333, 0.2267], ["C", 0.0, 0.3333, 0.2267], ["H", 0.1667, 0.6667, 0.2494], ["H", 0.3333, 0.0, 0.2494], ["H", 0.1667, 0.1667, 0.2494], ["H", 0.3333, 0.5, 0.2494], ["H", 0.5, 0.8333, 0.2494], ["H", 0.5, 0.3333, 0.2494], ["H", 0.6667, 0.6667, 0.2494], ["H", 0.8333, 0.0, 0.2494], ["H", 0.6667, 0.1667, 0.2494], ["H", 0.8333, 0.5, 0.2494], ["H", 0.0, 0.8333, 0.2494], ["H", 0.0, 0.3333, 0.2494], ["O", 0.8123, 0.1457, 0.8965], ["Nb", 0.5319, 0.1618, 0.6465], ["O", 0.5597, 0.5726, 0.8631], ["O", 0.1495, 0.8183, 0.9666], ["O", 0.1467, 0.3274, 0.6148], ["O", 0.6343, 0.0925, 0.8477], ["O", 0.7882, 0.1491, 0.7913], ["Nb", 0.4053, 0.5878, 0.6419], ["O", 0.9898, 0.9199, 0.7192], ["O", 0.3344, 0.2941, 0.92], ["O", 0.8539, 0.6817, 0.6141], ["O", 0.539, 0.7588, 0.6628], ["O", 0.0622, 0.8931, 0.8729], ["O", 0.1348, 0.0178, 0.9183], ["Nb", 0.1678, 0.024, 0.6431], ["O", 0.2277, 0.8694, 0.7941], ["O", 0.9234, 0.3287, 0.6697], ["Nb", 0.2622, 0.0948, 0.8832], ["Nb", 0.6149, 0.4443, 0.8726], ["O", 0.8379, 0.1551, 0.6167], ["O", 0.845, 0.687, 0.9642], ["O", 0.4443, 0.2737, 0.8696], ["Nb", 0.1621, 0.1851, 0.9416], ["O", 0.0261, 0.0138, 0.6148], ["O", 0.8095, 0.395, 0.7923], ["Hf", 0.9218, 0.3233, 0.7628], ["O", 0.8357, 0.1762, 0.9632], ["O", 0.0727, 0.2929, 0.7902], ["O", 0.1066, 0.0865, 0.8183], ["O", 0.027, 0.0148, 0.9658], ["O", 0.1519, 0.8359, 0.6164], ["O", 0.5329, 0.5045, 0.9645], ["O", 0.8467, 0.0207, 0.6612], ["O", 0.0036, 0.4177, 0.8979], ["O", 0.9472, 0.2183, 0.8449], ["Nb", 0.8356, 0.4166, 0.6888], ["O", 0.6363, 0.2946, 0.6766], ["O", 0.8302, 0.5903, 0.8668], ["O", 0.4808, 0.7906, 0.8605], ["O", 0.439, 0.1306, 0.9126], ["Hf", 0.659, 0.2126, 0.8132], ["O", 0.4658, 0.162, 0.7981], ["O", 0.1706, 0.3254, 0.9676], ["O", 0.2345, 0.4563, 0.8659], ["Nb", 0.0571, 0.3005, 0.8787], ["Nb", 0.3767, 0.8369, 0.9346], ["O", 0.5479, 0.6721, 0.9124], ["Nb", 0.669, 0.6713, 0.9392], ["Nb", 0.8721, 0.793, 0.8673], ["O", 0.9847, 0.6377, 0.9184], ["Nb", 0.0873, 0.6962, 0.7746], ["O", 0.6197, 0.4695, 0.914], ["O", 0.8039, 0.534, 0.6578], ["O", 0.4764, 0.9828, 0.9645], ["O", 0.6678, 0.836, 0.6131], ["Nb", 0.0059, 0.7547, 0.7053], ["O", 0.338, 0.6891, 0.9639], ["O", 0.2638, 0.4642, 0.6633], ["Nb", 0.6663, 0.9959, 0.8777], ["O", 0.5417, 0.9297, 0.9101], ["O", 0.8544, 0.7522, 0.8274], ["O", 0.9756, 0.465, 0.9633], ["O", 0.1584, 0.1799, 0.874], ["O", 0.0373, 0.615, 0.8209], ["O", 0.1369, 0.1517, 0.663], ["O", 0.6307, 0.3086, 0.9678], ["O", 0.8381, 0.776, 0.9135], ["O", 0.3318, 0.1534, 0.6157], ["O", 0.0391, 0.6172, 0.6805], ["O", 0.5194, 0.0039, 0.6167], ["Nb", 0.5104, 0.285, 0.9363], ["O", 0.8348, 0.6022, 0.7123], ["O", 0.3378, 0.1837, 0.966], ["O", 0.087, 0.5271, 0.7669], ["O", 0.3061, 0.6617, 0.9084], ["O", 0.2895, 0.0338, 0.845], ["Nb", 0.9632, 0.1338, 0.8097], ["O", 0.3292, 0.662, 0.615], ["Nb", 0.0298, 0.0582, 0.7482], ["O", 0.8436, 0.3594, 0.7265], ["O", 0.1995, 0.0955, 0.7673], ["O", 0.4849, 0.5046, 0.6163], ["O", 0.2412, 0.8642, 0.9169], ["O", 0.9043, 0.9818, 0.778], ["O", 0.0014, 0.5227, 0.616], ["Nb", 0.8549, 0.5709, 0.8199], ["O", 0.125, 0.7686, 0.7366], ["O", 0.0391, 0.843, 0.6648], ["O", 0.9948, 0.2065, 0.7382], ["O", 0.6658, 0.8087, 0.9644], ["Nb", 0.9746, 0.6527, 0.6401], ["O", 0.3451, 0.0604, 0.6628], ["O", 0.7812, 0.9103, 0.866], ["O", 0.7266, 0.3092, 0.9218], ["Hf", 0.0079, 0.2278, 0.6465], ["O", 0.6073, 0.0568, 0.6653], ["Nb", 0.0314, 0.7994, 0.9334], ["O", 0.6846, 0.3856, 0.8369], ["Nb", 0.6689, 0.9435, 0.6457], ["O", 0.6402, 0.3019, 0.6165], ["O", 0.0462, 0.2324, 0.9189], ["Nb", 0.266, 0.0519, 0.8059], ["O", 0.9056, 0.6645, 0.78], ["Nb", 0.8909, 0.322, 0.9329], ["Nb", 0.4044, 0.6284, 0.8808]]}, "definitions": "The barrier for holes is the channel's valence edge less the insulator's, and that for electrons is the insulator's conduction edge less the channel's. By our own rule, the glass's valence edge passes over one filled level for every 20 anions, which in oxides usually puts it 0.2 to 0.7 eV under the highest, and with nitrogen can put it further. Its conduction edge passes over up to as many empty levels that are spread over fewer than ten atoms.", "run_times": ["r²SCAN and HSE06 on the channel's crystal (8 atoms): 8 s on 16 vCPUs (Intel Xeon).", "melt, quench and vibrations of the glass with PET-MAD, 6 runs (100 atoms): 1,700 to 2,120 s each on 4 vCPUs (AMD EPYC).", "r²SCAN relaxation of the glass in the DFT code, 6 runs (100 atoms): 446 to 1,122 s each on 16 vCPUs (AMD EPYC, Intel Xeon).", "levels of the glass in the DFT code, once with HSE06 and twice with dielectric-dependent PBE0, 6 runs (100 atoms): 338 to 763 s each on 16 vCPUs (AMD EPYC, Intel Xeon).", "melt and quench of the insulator on the channel with PET-MAD, 10 runs (273 atoms): 1,154 to 2,070 s each on 16 vCPUs (AMD EPYC).", "r²SCAN relaxation of the stack in the DFT code, 10 runs (369 atoms): 329 to 672 s each on 16 vCPUs (AMD EPYC, Intel Xeon)."]}